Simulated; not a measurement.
{"formula": "Co3OF5", "space_group": "Pm", "property": "relaxed structure and formation energy", "method": {"name": "r²SCAN+U (U = 2.3 eV on Co)", "program": "dft", "known_error": "On oxides and halides with a U in our tests, it missed measured formation enthalpies by 0.03 eV per atom and volumes by 1% on average. Its competing phases and elements may have used any of our builds. Put on one zero, their energies agreed within 0.13 meV per atom in nine of ten, but about one magnetic run in fifty ended in another state."}, "notes": ["A learned potential took the relaxation's first steps, and DFT finished it. No distortion of lower symmetry was looked for, except any that an order of spins or orbitals brings, so the crystal may be unstable against one.", "The hull is built from a list of measured and predicted phases of these elements, in the same method. Most of those were relaxed by a learned potential and then loosely by DFT, which in a few left the potential's cell as it was.", "The energies of the metals with a U, and of O₂, F₂ and Cl₂, each have a shift that is fitted to measured formation enthalpies.", "In our tests on fluorides of Cr and Co, the method favoured the metal's higher valence by about 0.2 eV per metal atom, which bears on the energy above the hull.", "A label such as Co1 counts that element's sites, in the structure's order.", "The formation energy is relative to Co's fitted energy, O₂'s fitted energy and F₂'s fitted energy.", "In our tests on five chlorides and bromides, the gap in r²SCAN with a U was up to 1.5 eV too narrow. We have tested no fluoride, whose gap may be several eV too narrow.", "r²SCAN+U can choose the wrong magnetic order, or give one to a crystal that really has none."], "caution": "Some of these results are doubtful; see the notes after them.", "structure": {"cell": {"a": 6.542, "b": 3.142, "c": 10.365, "beta": 108.3}, "sites": [["Co", "1a", 0, 0, 0], ["Co", "1a", 0.3035, 0, 0.6453], ["Co", "1a", 0.6388, 0, 0.3224], ["Co", "1b", 0.1485, 0.5, 0.3432], ["Co", "1b", 0.4559, 0.5, 0.9868], ["Co", "1b", 0.8115, 0.5, 0.6624], ["O", "1a", 0.264, 0, 0.9943], ["O", "1b", 0.2377, 0.5, 0.5192], ["F", "1a", 0.0099, 0, 0.6679], ["F", "1a", 0.3289, 0, 0.3168], ["F", "1a", 0.6147, 0, 0.657], ["F", "1a", 0.6867, 0, 0.9958], ["F", "1a", 0.9442, 0, 0.3207], ["F", "1b", 0.0377, 0.5, 0.1356], ["F", "1b", 0.3799, 0.5, 0.784], ["F", "1b", 0.5752, 0.5, 0.1928], ["F", "1b", 0.7088, 0.5, 0.4558], ["F", "1b", 0.9018, 0.5, 0.8695]], "relaxed_in": "r²SCAN+U (U = 2.3 eV on Co)", "before_relaxation": {"source": "a calculated one from the Materials Project", "space_group": "Pm", "cell": {"a": 6.677, "b": 3.127, "c": 10.54, "beta": 108.41}, "sites": [["Co", "1a", 0, 0, 0], ["Co", "1a", 0.3023, 0, 0.6434], ["Co", "1a", 0.6424, 0, 0.3244], ["Co", "1b", 0.1491, 0.5, 0.3398], ["Co", "1b", 0.4539, 0.5, 0.9869], ["Co", "1b", 0.8104, 0.5, 0.6613], ["O", "1a", 0.2715, 0, 0.9899], ["O", "1b", 0.2431, 0.5, 0.5262], ["F", "1a", 0.0083, 0, 0.6656], ["F", "1a", 0.3385, 0, 0.3253], ["F", "1a", 0.6165, 0, 0.6624], ["F", "1a", 0.6808, 0, 0.9923], ["F", "1a", 0.9479, 0, 0.3282], ["F", "1b", 0.0423, 0.5, 0.1334], ["F", "1b", 0.3712, 0.5, 0.7768], ["F", "1b", 0.5781, 0.5, 0.192], ["F", "1b", 0.7082, 0.5, 0.4569], ["F", "1b", 0.9094, 0.5, 0.8688]]}}, "values": {"formation_energy_eV_per_atom": -2.088, "energy_above_hull_meV_per_atom": 51, "band_gap_eV": 0.98, "gap_is_direct": false, "least_direct_gap_eV": 1.01, "density_g_per_cm3": 4.73, "volume_Å3_per_atom": 11.24, "magnetic_order": "ferrimagnetic", "kind_of_order_is_decided_in_this_method": true, "net_moment_μB_per_formula_unit": 0.0, "dimensions_of_bonding": 3, "is_polar": true, "nearest_neighbours_Å": {"Co–O": 1.73, "Co–F": 2.0}, "neighbours": {"Co1 and Co4": "1 O at 1.73 to 1.75 Å and 5 F at 2.03 to 2.07 Å [CoOF₅ octahedron, uneven bonds, angles 77 to 102°]", "Co2": "4 F (1 at 2.00, 1 at 2.01 and 2 at 2.08 Å) and 2 O at 2.00 Å [CoF₄O₂ octahedron, angles 79 to 103°]", "Co3 and Co6": "6 F at 2.00 to 2.05 Å [CoF₆ octahedron, angles 78 to 102°]", "Co5": "4 F (1 at 2.00, 1 at 2.03 and 2 at 2.16 Å) and 2 O at 2.03 Å [CoF₄O₂ octahedron, angles 82 to 102°]", "O1 and O2": "3 Co (1 at 1.73 to 1.75 and 2 at 2.00 to 2.03 Å)", "F1, F2, F3, F5 and F8": "3 Co at 2.00 to 2.03 Å", "F4": "3 Co (1 at 2.04 and 2 at 2.16 Å)", "F6, F7, F9 and F10": "3 Co at 2.00 to 2.08 Å"}, "shortest_distances_of_other_pairs_Å": {"Co–Co": 3.14}, "lowest_mixture_of_other_formulas": [{"formula": "CoF2", "space_group": "P4_2/mnm", "share_of_atoms": 0.833, "formation_energy_eV_per_atom": -2.363, "structure_is_from": "the Materials Project"}, {"formula": "Co3O4", "space_group": "Fd-3m", "share_of_atoms": 0.13, "formation_energy_eV_per_atom": -1.309, "structure_is_from": "the Materials Project"}, {"formula": "O2", "share_of_atoms": 0.037}], "energy_above_that_mixture_meV_per_atom": 51}, "notes_on_the_results": {"notes": ["Through their 1 O and 5 F, Co1 and Co4 each share edges with 2 Co, and corners with 8 Co (Co–O/F–Co 128 to 133°). Through their 2 O and 4 F, Co2 and Co5 each share edges with 2 Co, and corners with 8 Co (Co–O/F–Co 128 to 133°). Through their 6 F, Co3 and Co6 each share edges with 2 Co, and corners with 8 Co (Co–F–Co 128 to 130°).", "Another structure of this formula, one from the Materials Project in space group Pmn2_1, lies 8 meV per atom below the crystal. That structure has a formation energy of −2.095 eV per atom and 11.3 Å³ per atom, and is listed with 18 atoms in its primitive cell. On its own mesh of k-points, that structure's gap is 1.1 eV in r²SCAN+U (a full calculation may find another magnetic order, and a gap that differs by about 1 eV).", "Its opposed Co moments are equal, as in an antiferromagnet, and it counts as ferrimagnetic only because no symmetry relates their sites.", "Against the structure on which the magnetic orders were first compared, the lowest one's relaxation strains the crystal by up to 1.0% and shifts atoms by up to 0.09 Å.", "Occupations of the d shells' natural orbitals, out of 1 for each spin, with U = 2.3 eV on Co: Co1, majority 1.00 × 4, 0.99 and minority 1.00, 0.30 × 2, 0.28, 0.10; Co2, majority 1.00, 0.99 × 2, 0.98, 0.95 and minority 1.00 × 2, 0.12, 0.11, 0.04; Co3, majority 1.00 × 4, 0.99 and minority 1.00 × 2, 0.09 × 2, 0.03; Co4, majority 1.00 × 4, 0.99 and minority 1.00, 0.35, 0.29, 0.25, 0.10. Other sites are left out.", "The electrons with a U may settle in several states, and this is the lowest that a search found in this cell.", "The band gap runs from the top of the valence bands at the zone-boundary point k = (0, 0.5, 0) in the spin of the negative moments to the bottom of the conduction bands at the zone-boundary point k = (0, 0.5, 0) in the other. The least direct gap within one spin lies at the zone-boundary point k = (0.5, 0.5, 0). Here k is in the reciprocal axes of the conventional cell."]}, "run_times": {"relaxation_and_ground_state": ["The learned potential PET-OMat, first guess at the structure, which DFT may not use (18 atoms): 12 s on 4 vCPUs (AMD EPYC).", "r²SCAN+U single point, 31 runs (18 atoms): from 20 s (60 k-points, light settings) to 2.3 min (48 k-points, spin-polarised) on 4 vCPUs (Intel Xeon), summing to 44 min.", "r²SCAN+U single point, 33 runs (spin-polarised): from 23 s (36 atoms, 30 k-points, light settings) to 4.4 min (36 atoms, 96 k-points) on 16 vCPUs (Intel Xeon), summing to 30 min.", "r²SCAN+U search for the lowest filling of the orbitals, 2 runs (18 atoms, 18 k-points, spin-polarised, light settings): 4.2 to 24 min each on 4 vCPUs (Intel Xeon).", "r²SCAN+U relaxation, 6 runs (spin-polarised): from 73 s (18 atoms, 96 k-points, 7 steps) to 2.6 min (36 atoms, 56 k-points, 8 steps) on 16 vCPUs (Intel Xeon), summing to 11 min.", "r²SCAN+U single point with band energies, 2 runs (18 atoms, 200 k-points, spin-polarised): 55 s (bands at 44 k-points) and 72 s (bands at 190 k-points) on 16 vCPUs (Intel Xeon).", "Together these used 16 vCPU-hours."]}}